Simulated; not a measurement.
{"formula": "Au5Bi6", "space_group": "C2/m", "property": "relaxed structure and formation energy", "method": {"name": "r²SCAN+rVV10", "program": "dft"}, "notes": ["A learned potential took the relaxation's first steps, and DFT finished it. No distortion of lower symmetry was looked for, except any that an order of spins or orbitals brings, so the crystal may be unstable against one.", "The values with spin–orbit coupling rest on a further run, with no atom moved. All the others leave it out. In our tests on four compounds of Pb, formation energies lay 0.12 eV per atom below measured enthalpies on average without the coupling, and 0.03 below with it.", "The hull is built from a list of measured and predicted phases of these elements, in the same method. Most of those were relaxed by a learned potential and then loosely by DFT, which in a few left the potential's cell as it was.", "In our tests the cohesive energies of 22 transition metals missed by 0.4 eV per atom on average, and a compound carries its elements' errors in proportion.", "Without spin–orbit coupling, which lowers free atoms of Tl, Pb, Bi and Po, the cohesive energy is too high.", "The states at the Fermi level are averaged over about 0.1 eV.", "A label such as Au1 counts that element's sites, in the structure's order.", "The formation energy is relative to fcc Au and rhombohedral Bi.", "Our list of phases has no other structure of this formula, so none was compared."], "values": {"formation_energy_eV_per_atom": 0.046, "energy_above_hull_meV_per_atom": 50, "cohesive_energy_eV_per_atom": 3.08, "band_gap_eV": 0.0, "states_at_fermi_level_per_eV_per_atom": 0.39, "unenhanced_sommerfeld_coefficient_mJ_per_K2_per_mol_of_atoms": 0.91, "density_g_per_cm3": 13.45, "volume_Å3_per_atom": 25.13, "magnetic_order": "none", "formation_energy_with_spin_orbit_eV_per_atom": 0.085, "band_gap_with_spin_orbit_eV": 0.0, "states_at_fermi_level_with_spin_orbit_per_eV_per_atom": 0.39, "dimensions_of_bonding": 3, "is_polar": false, "nearest_neighbours_Å": {"Au–Au": 2.78, "Au–Bi": 2.87}, "neighbours": {"Au1": "6 Bi (2 at 2.87 and 4 at 3.09 Å) and 2 Au at 2.91 Å", "Au2": "6 Bi (2 at 2.88, 2 at 3.00 and 2 at 3.16 Å) and 3 Au (1 at 2.91 and 2 at 3.33 Å)", "Au3": "1 Au at 2.78 Å and 6 Bi (2 at 2.92, 2 at 2.93 and 2 at 3.03 Å)", "Bi1": "5 Au (1 at 2.87, 2 at 3.00 and 2 at 3.03 Å)", "Bi2": "5 Au at 2.88 to 3.16 Å and 1 Bi at 3.35 Å"}, "lowest_mixture_of_other_formulas": [{"formula": "AuBi", "space_group": "P6_3/mmc", "share_of_atoms": 0.727, "formation_energy_eV_per_atom": -0.004, "structure_is_from": "Alexandria"}, {"formula": "AuBi2", "space_group": "Pa-3", "share_of_atoms": 0.273, "formation_energy_eV_per_atom": -0.003, "structure_is_by_analogy": true}], "energy_above_that_mixture_meV_per_atom": 50}, "structure": {"cell": {"a": 6.572, "b": 10.587, "c": 8.27, "beta": 106.09}, "sites": [["Au", "2a", 0, 0, 0], ["Au", "4g", 0, 0.2751, 0], ["Au", "4h", 0, 0.1315, 0.5], ["Bi", "4i", 0.2942, 0, 0.8008], ["Bi", "8j", 0.2131, 0.3416, 0.7114]], "relaxed_in": "r²SCAN+rVV10", "before_relaxation": {"source": "a calculated one from the Alexandria database", "space_group": "C2/m", "cell": {"a": 6.6, "b": 10.735, "c": 8.521, "beta": 106.57}, "sites": [["Au", "2a", 0, 0, 0], ["Au", "4g", 0, 0.2756, 0], ["Au", "4h", 0, 0.1315, 0.5], ["Bi", "4i", 0.2915, 0, 0.803], ["Bi", "8j", 0.2154, 0.3407, 0.7106]]}}, "notes_on_the_results": {"notes": ["The relaxed crystal is itself among the listed phases, one from Alexandria.", "No lower state came from starting with parallel spins."], "on_the_method": {"known_error": "On compounds with a large volume per atom in our tests, it missed measured formation enthalpies by 0.06 eV per atom and volumes by 1.7% on average. Its competing phases and elements may have used any of our builds. Put on one zero, their energies agreed within 0.13 meV per atom in nine of ten, but about one magnetic run in fifty ended in another state."}}, "run_times": {"relaxation_and_ground_state": ["The learned potential PET-MAD, first guess at the structure, which DFT may not use (11 atoms): 12 s on 4 vCPUs (AMD EPYC).", "r²SCAN+rVV10 single point (11 atoms, 30 k-points, spin-polarised): 23 s on 4 vCPUs (Intel Xeon).", "r²SCAN+rVV10 single point, 4 runs (11 atoms): from 5 s (135 k-points, light settings) to 17 s (360 k-points) on 16 vCPUs, summing to 43 s.", "r²SCAN+rVV10 relaxation, 2 runs (11 atoms): 13 s (144 k-points, 7 steps) and 20 s (360 k-points, 5 steps) on 16 vCPUs (AMD EPYC).", "r²SCAN+rVV10 single point with band energies (11 atoms, 160 k-points, bands at 227 k-points): 28 s on 16 vCPUs (Intel Xeon).", "r²SCAN+rVV10 single point with density of states (11 atoms, 81 k-points, 648-point k-mesh for the density of states): 14 s on 16 vCPUs (Intel Xeon).", "r²SCAN+rVV10+SOC single point with density of states (11 atoms, 81 k-points, 648-point k-mesh for the density of states): 65 s on 16 vCPUs (AMD EPYC).", "Together these used 51 vCPU-minutes."]}}